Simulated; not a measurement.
{"formula": "PbHfO3", "space_group": "Pbam", "property": "relaxed structure and ground state", "method": {"name": "PBE+D3", "program": "dft", "in_general": "The crystal is relaxed with density functional theory in a plane-wave PAW code, using PBE+D3, with spin. That is PBE, a GGA functional, with the D3(BJ) correction for dispersion forces. DFT starts from a learned potential's guess (PET-MAD or PET-OMat) where that lies near the starting structure, and from the starting structure too where the guess goes far. A few collinear magnetic orders are tried wherever a moment survives, and the relaxation keeps the starting symmetry unless such an order lowers it. All this is at 0 K, for perfectly ordered crystals, without zero-point energy, spin–orbit coupling or a Hubbard U.", "caveats": ["Spin–orbit coupling, which is left out, may narrow this gap. In our tests on 186 insulators with lead, pooled over methods from PBE and r²SCAN to hybrids and G₀W₀, it took 0.3 eV off the gap in the median, and up to 1.4."]}, "values": {"volume_Å3_per_atom": 14.15, "density_g_per_cm3": 10.18, "formation_energy_eV_per_atom": -2.567, "band_gap_eV": 2.65, "least_direct_gap_eV": 2.66, "magnetic_order": "none"}, "structure": {"cell": {"a": 5.866, "b": 11.761, "c": 8.203}, "sites": [["Pb", "4g", 0.2139, 0.1291, 0], ["Pb", "4h", 0.2103, 0.1229, 0.5], ["Hf", "8i", 0.2433, 0.3756, 0.2504], ["O", "4e", 0, 0, 0.2944], ["O", "4f", 0, 0.5, 0.2733], ["O", "4g", 0.2089, 0.9053, 0], ["O", "4h", 0.2312, 0.8435, 0.5], ["O", "8i", 0.0251, 0.2407, 0.2185]], "relaxed_in": "PBE+D3", "starting_structure": "a measured one from the Crystallography Open Database", "before_relaxation": {"space_group": "Pbam", "cell": {"a": 5.84, "b": 11.706, "c": 8.175}, "sites": [["Pb", "4g", 0.2072, 0.1298, 0], ["Pb", "4h", 0.2114, 0.1232, 0.5], ["Hf", "8i", 0.2421, 0.3745, 0.2545], ["O", "4e", 0, 0, 0.2932], ["O", "4f", 0, 0.5, 0.265], ["O", "4g", 0.1996, 0.9017, 0], ["O", "4h", 0.2329, 0.8439, 0.5], ["O", "8i", 0.028, 0.241, 0.219]]}}, "measured": ["Measured at an unlisted temperature: a = 5.840 Å, b = 11.706 Å and c = 8.175 Å (Philosophical Magazine, Part A 79, 847, 1999; COD 1521291). The relaxed volume is 1.3% larger. In the measured cell, the relaxed fractional coordinates put every atom within 0.07 Å of its measured place."], "notes_on_the_results": {"notes": ["Relaxed PbHfO₃: space group Pbam, 40 atoms in the primitive cell, 14.15 Å³ per atom, 10.18 g/cm³", "Neighbours: Pb1 has 6 O (4 at 2.48 to 2.63 and 2 at 2.98 Å) [4 more O at 3.12 to 3.19 Å]. Pb2 has 8 O (2 at 2.54, 2 at 2.62 and 4 at 2.90 Å) [4 more O at 3.29 to 3.36 Å]. Hf has 6 O at 2.05 to 2.16 Å [HfO₆ octahedron, angles 83 to 97°]. O1, O3 and O4 have 2 Hf at 2.09 to 2.13 Å (155 to 160° apart) and 2 Pb at 2.51 to 2.63 Å. O2 has 2 Hf at 2.05 Å (169° apart) and 2 Pb at 2.90 Å. O5 has 2 Hf at 2.06 and 2.16 Å (162° apart) and 3 Pb (1 at 2.48, 1 at 2.90 and 1 at 2.98 Å). The shortest Pb–Hf distance is 3.42 Å and Pb–Pb 3.80 Å.", "Formation energy: −2.567 eV per atom, from fcc Pb (space group Fm-3m), hcp Hf (space group P6_3/mmc) and O₂ molecules.", "Magnetism: no moments survive from a start with parallel spins.", "Band gap (PBE+D3): 2.65 eV, indirect, from the zone-boundary point k = (0.5, 0, 0) to Γ. The least direct gap is 2.66 eV, at Γ. Spin–orbit coupling, which is left out, may narrow this gap. In our tests on 186 insulators with lead, pooled over methods from PBE and r²SCAN to hybrids and G₀W₀, it took 0.3 eV off the gap in the median, and up to 1.4. Here k is in the reciprocal axes of the conventional cell."]}, "run_times": {"this_calculation": ["The learned potential PET-MAD, first guess at the structure, which DFT may not use (40 atoms): 22 s on 4 vCPUs (AMD EPYC).", "PBE+D3 single point (40 atoms, 16 k-points, spin-polarised): 86 s on 4 vCPUs (AMD EPYC).", "PBE+D3 single point (40 atoms, 80 k-points): 12 s on 16 vCPUs (AMD EPYC).", "PBE+D3 relaxation (40 atoms, 16 k-points, 8 steps): 47 s on 16 vCPUs (AMD EPYC).", "PBE+D3 single point with band energies, 2 runs (40 atoms, 16 k-points): 13 s (bands at 14 k-points) and 26 s (bands at 42 k-points) on 16 vCPUs (AMD EPYC).", "PBE+D3 single point with band energies (40 atoms, 16 k-points, bands at 6 k-points): 32 s on 4 vCPUs (AMD EPYC).", "s-dftd3, D3 dispersion energies at several volumes (40 atoms): 2 s on 4 vCPUs (AMD EPYC).", "Together these used 36 vCPU-minutes."]}}